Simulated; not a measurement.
{"formula": "HfZr2Ni2Pd2P4", "space_group": "Pm", "property": "orbital make-up of the electronic states", "method": {"name": "r²SCAN, with Löwdin's projections of the states", "program": "our DFT code", "known_error": "In our tests on 61 crystals, our DFT code and VASP agreed within 0.05 eV on a centre and 1 point on a share nine times in ten, but another choice of orbitals often changes a share by 10 to 60% of itself, and typically moves a centre by 0.1 eV, or by 0.3 for an early metal's d and 0.7 for a metal's p."}, "notes": ["Our DFT code projects the states on free atoms' orbitals, made orthogonal by Löwdin's method, and our own script averages over energy, so counts and shares are approximate.", "A shell's centre is the mean energy of the middle 80% of its filled states, over all its element's atoms, and its marks are the means around their 10% and 90% points. Its count includes its share of the bonds, so a formally empty shell has one too.", "Energies are from the Fermi level, and states are counted down to −12 eV, or −17 for Hf 5d, Zr 4d and P 3p. A shell may have gaps between its marks, so its centre is a mean and needn't be a level. Weight in a distant band can pull a mark far out, and the centre too.", "Densities of states are of both spins, and are converged to about 5%, except beside narrow peaks and in dips. Those at the Fermi level are averaged over about 0.1 eV, so beside a steep edge they take in its tail.", "The rest of the states lies in shells that aren't named, such as most elements' outer s, or in no orbital, as between the atoms. Most metals' empty p shells aren't projected on, so their neighbours' counts and shares take in part of that weight.", "These states are calculated without spin–orbit coupling, which would split Hf 5d."], "structure": {"cell": {"a": 6.454, "b": 3.752, "c": 7.142, "beta": 91.36}, "sites": [["Hf", "1a", 0, 0, 0], ["Zr", "1b", 0.0543, 0.5, 0.6226], ["Zr", "1b", 0.5486, 0.5, 0.4687], ["Ni", "1a", 0.8969, 0, 0.3653], ["Ni", "1b", 0.159, 0.5, 0.2509], ["Pd", "1a", 0.3736, 0, 0.752], ["Pd", "1b", 0.671, 0.5, 0.881], ["P", "1a", 0.2582, 0, 0.4099], ["P", "1a", 0.7681, 0, 0.6694], ["P", "1b", 0.2779, 0.5, 0.9526], ["P", "1b", 0.7966, 0.5, 0.1997]], "relaxed_in": "r²SCAN", "starting_structure": "a calculated one from the Open Quantum Materials Database"}, "values": {"filled_shells": {"Hf 5d": {"electrons_per_atom": 3.1, "centre_eV": -3.61, "lower_mark_eV": null, "upper_mark_eV": -1.0}, "Zr 4d": {"electrons_per_atom": 3.1, "centre_eV": -3.26, "lower_mark_eV": null, "upper_mark_eV": -0.8}, "Ni 3d": {"electrons_per_atom": 8.9, "centre_eV": -2.65, "lower_mark_eV": -4.7, "upper_mark_eV": -1.1}, "Pd 4d": {"electrons_per_atom": 9.2, "centre_eV": -3.96, "lower_mark_eV": -5.9, "upper_mark_eV": -1.9}, "P 3p": {"electrons_per_atom": 3.8, "centre_eV": -4.59, "lower_mark_eV": -6.7, "upper_mark_eV": -1.4}}, "states_at_the_fermi_level_per_eV_per_atom": 0.18, "mean_states_per_eV_per_atom_in_ranges_from_the_fermi_level": {"−1.5 to 0 eV": 0.49, "−0.3 to 0 eV": 0.15, "0 to 0.3 eV": 0.37, "0 to 1.5 eV": 0.48}, "shares_at_the_fermi_level_percent": {"Zr 4d": 33, "Ni 3d": 22, "P 3p": 17, "Hf 5d": 12, "Pd 4d": 10, "the rest": 7}, "states_at_the_fermi_level_per_eV_per_atom_of_its_element": {"Hf 5d": 0.23, "Zr 4d": 0.32, "Ni 3d": 0.22, "Pd 4d": 0.094, "P 3p": 0.081}}, "ground_state": {"method": "r²SCAN", "program": "our DFT code", "energy_above_hull_meV_per_atom": 52, "magnetic_order": "none"}, "notes_on_the_results": {"notes": ["Part of Hf 5d lies far down, among the s bands, which pull its lower mark down to −9.1 eV, so that isn't given as a value.", "Part of Zr 4d lies far down, among the s bands, which pull its lower mark down to −8.2 eV, so that isn't given as a value.", "Within 1.5 eV of the Fermi level the density of states, per eV and atom and averaged over about 0.1 eV, is highest (0.91) at −0.80 eV. Within 1.5 eV of the Fermi level it is lowest (0.14) at −0.10 eV."]}, "run_times": {"this_property": ["Our DFT code, r²SCAN single point with density of states (11 atoms, 300 k-points, 1,620-point k-mesh for the density of states): 99 s on 16 vCPUs (AMD EPYC)."]}}